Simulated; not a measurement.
{"material": "Rh(111) on N-ended TaN(10−12) (tungsten carbide structure)", "family": "metal films on ceramics with which they would react", "design": {"metal": "Rh(111)", "substrate": "theta-TaN(10-12):N"}, "interface": "Rh(111) on N-ended TaN(10−12) (tungsten carbide structure)", "metal_structure": "fcc", "model": "A clean film on a clean face, at 0 K. It is strained to a common cell with at least six of its atoms to a layer, and never to a smaller one or a multiple of that, even where the two lattices match, so it usually meets the face at many different sites. The work of adhesion is the work to part them, or twice the metal's surface energy if that is less. The contact angle follows from it by the Young–Dupré equation.", "method": "r²SCAN+rVV10 with PAW at 450 eV, in the DFT code. The learned potential PET-MAD searched for the face's reconstruction and the film's placing, and DFT relaxed the lowest that it found, with the ceramic's lower half held and the film's outer layers rigid. There is no dipole correction. Each material's crystal and surface energy, and an insulator's band edges, were calculated once beforehand, and aren't among this design's timed runs.", "check_against_measurements": {"summary": "This method failed its check. On 45 pairs that would react, changes in the work of adhesion were 1.3 J/m² from those of liquid drops, mostly read at second hand, where 0.45 was allowed and predicting none gives 0.94. Under half of the large changes had the right sign. The drops' works were divided by 0.78, for temperature. A real drop lies on the products of its reaction, while this film lies on the unreacted crystal. The angle was not scored, and the height and any barrier are unchecked.", "properties": {}}, "known_limit": "The work to part is the strained film's, while the metal's surface energy is the unstrained one. The contact angle, the cap on the work of adhesion and any interface energy therefore mix the two, and may be biased where the strain changes the film's area by over 5%, as it does in this cell. The size of that bias wasn't calculated.", "warnings": ["This face's ending names its highest atoms, or an ionic crystal's highest cation, which needn't make up its whole outer plane."], "work_of_adhesion_J_per_m2": 2.91, "work_to_part_J_per_m2": 2.91, "work_to_part_before_sides_relax_J_per_m2": 4.01, "work_to_part_by_PET_MAD_J_per_m2": 2.36, "given_back_as_sides_relax_J_per_m2": {"film": 0.15, "ceramic": 0.95}, "contact_angle_degrees": 85, "metal_surface_energy_J_per_m2": 2.67, "ceramic_surface_energy_mean_of_both_faces_J_per_m2": 3.75, "first_layer_above_highest_ceramic_atom_angstrom": 1.67, "first_layer_to_nearest_ceramic_atom": {"Rh–N": {"least_angstrom": 1.95, "mean_angstrom": 2.48, "film_atoms": 15, "film_atoms_near_the_least": 8, "near_means_within_angstrom": 0.35}, "Rh–Ta": {"least_angstrom": 2.46, "mean_angstrom": 2.91, "film_atoms": 15, "film_atoms_near_the_least": 8, "near_means_within_angstrom": 0.35}}, "in_the_top_angstrom_of_a_cell_of_the_bare_face": "1 N and 1 Ta", "area_angstrom2": 102.6, "film_principal_strains": [0.0695, 0.0289], "angle_as_laid_between_film_shortest_in_plane_bond_and_face_shortest_repeat_degrees": 15.9, "k_mesh": [3, 2, 1], "crystals": ["TaN is indexed in P-6m2, with a = 2.930 Å, c = 2.880 Å, as DFT relaxed it. It started from the Crystallography Open Database's entry 1538016, which PET-MAD relaxed first."], "structure_relaxed_by_PET_MAD": {"cell_angstrom": [[7.844, -2.618, 0.0], [7.8, 10.473, 0.0], [0.0, 0.0, 27.239]], "elements": ["N", "N", "N", "N", "N", "N", "Ta", "Ta", "Ta", "Ta", "Ta", "Ta", "N", "N", "N", "N", "N", "N", "Ta", "Ta", "Ta", "Ta", "Ta", "Ta", "N", "N", "N", "N", "N", "N", "Ta", "Ta", "Ta", "Ta", "Ta", "Ta", "N", "N", "N", "N", "N", "N", "Ta", "Ta", "Ta", "Ta", "Ta", "Ta", "N", "N", "N", "N", "N", "N", "Ta", "Ta", "Ta", "Ta", "Ta", "Ta", "N", "N", "N", "N", "N", "N", "Ta", "Ta", "Ta", "Ta", "Ta", "Ta", "N", "N", "N", "N", "N", "N", "Ta", "Ta", "Ta", "Ta", "Ta", "Ta", "Rh", "Rh", "Rh", "Rh", "Rh", "Rh", "Rh", "Rh", "Rh", "Rh", "Rh", "Rh", "Rh", "Rh", "Rh", "Rh", "Rh", "Rh", "Rh", "Rh", "Rh", "Rh", "Rh", "Rh", "Rh", "Rh", "Rh", "Rh", "Rh", "Rh", "Rh", "Rh", "Rh", "Rh", "Rh", "Rh", "Rh", "Rh", "Rh", "Rh", "Rh", "Rh", "Rh", "Rh", "Rh", "Rh", "Rh", "Rh", "Rh", "Rh", "Rh", "Rh", "Rh", "Rh", "Rh", "Rh", "Rh", "Rh", "Rh", "Rh"], "positions_angstrom": [[6.908, -1.362, 13.475], [4.339, 3.859, 13.612], [10.854, 3.786, 13.478], [8.202, 9.045, 13.615], [5.671, 1.247, 13.475], [9.582, 6.386, 13.467], [10.284, 1.865, 13.022], [7.678, 7.132, 13.024], [14.171, 7.163, 12.935], [3.795, 1.904, 12.96], [8.969, 4.484, 13.025], [5.004, -0.718, 13.056], [1.95, 0.982, 12.336], [7.158, 3.595, 12.308], [5.853, 6.233, 12.327], [11.05, 8.824, 12.309], [8.463, 0.97, 12.346], [12.374, 6.216, 12.309], [7.897, -0.955, 11.737], [5.266, 4.284, 11.757], [11.806, 4.279, 11.734], [9.147, 9.525, 11.755], [6.59, 1.681, 11.716], [10.484, 6.911, 11.713], [3.267, 3.268, 11.245], [8.466, 5.895, 11.212], [7.153, 8.53, 11.224], [4.568, 0.648, 11.217], [9.778, 3.268, 11.209], [5.884, -1.975, 11.189], [9.197, 1.334, 10.381], [6.561, 6.576, 10.381], [13.091, 6.571, 10.357], [2.658, 1.331, 10.378], [7.875, 3.96, 10.369], [3.974, -1.28, 10.37], [0.698, 0.346, 9.997], [5.904, 2.97, 9.989], [4.596, 5.585, 10.001], [9.805, 8.204, 9.99], [7.228, 0.35, 9.994], [11.124, 5.584, 9.989], [3.988, 3.642, 9.161], [9.203, 6.26, 9.161], [7.888, 8.878, 9.161], [5.303, 1.024, 9.161], [10.518, 3.642, 9.161], [6.618, -1.595, 9.161], [2.048, 2.667, 8.696], [7.262, 5.286, 8.696], [5.947, 7.904, 8.696], [3.362, 0.049, 8.696], [8.577, 2.667, 8.696], [12.477, 7.904, 8.696], [7.942, 0.71, 7.897], [5.313, 5.946, 7.897], [11.842, 5.946, 7.897], [1.413, 0.71, 7.897], [6.628, 3.328, 7.897], [10.527, 8.564, 7.897], [4.684, 2.351, 7.48], [9.898, 4.969, 7.48], [8.583, 7.588, 7.48], [5.998, -0.267, 7.48], [11.213, 2.351, 7.48], [15.113, 7.588, 7.48], [2.724, 3.007, 6.587], [7.938, 5.625, 6.587], [6.623, 8.243, 6.587], [4.038, 0.388, 6.587], [9.253, 3.007, 6.587], [13.153, 8.243, 6.587], [8.599, -0.6, 6.297], [5.97, 4.637, 6.297], [12.499, 4.637, 6.297], [2.07, -0.6, 6.297], [7.284, 2.019, 6.297], [11.184, 7.255, 6.297], [6.636, 0.052, 5.5], [4.007, 5.289, 5.5], [10.536, 5.289, 5.5], [0.107, 0.052, 5.5], [5.322, 2.67, 5.5], [9.221, 7.907, 5.5], [15.779, 1.328, 15.291], [10.696, 3.315, 15.379], [17.928, 3.462, 15.348], [13.22, 2.12, 15.247], [12.746, 5.083, 15.321], [12.301, 7.872, 15.202], [15.193, 4.006, 15.411], [14.861, 6.826, 15.401], [14.421, 9.603, 15.371], [17.464, 6.198, 15.278], [17.028, 8.936, 15.349], [8.654, 1.28, 15.235], [19.495, 7.926, 15.284], [11.19, 0.268, 15.31], [13.857, -0.737, 15.324], [15.367, -0.241, 17.443], [10.12, 1.633, 17.437], [9.552, 4.38, 17.455], [12.784, 0.622, 17.449], [12.239, 3.455, 17.444], [11.659, 6.264, 17.433], [14.766, 2.492, 17.481], [14.235, 5.368, 17.48], [13.761, 8.121, 17.44], [16.908, 4.573, 17.464], [16.46, 7.375, 17.468], [15.909, 10.149, 17.444], [18.983, 6.392, 17.433], [18.481, 9.32, 17.452], [21.092, 8.284, 17.454], [7.023, 0.872, 19.552], [9.638, -0.0, 19.552], [9.106, 2.792, 19.552], [12.252, -0.873, 19.552], [11.72, 1.92, 19.552], [11.189, 4.712, 19.552], [14.335, 1.047, 19.552], [13.803, 3.84, 19.552], [13.272, 6.633, 19.552], [16.418, 2.967, 19.552], [15.886, 5.76, 19.552], [15.354, 8.553, 19.552], [18.501, 4.887, 19.552], [17.969, 7.68, 19.552], [20.584, 6.807, 19.552], [15.901, 1.396, 21.739], [10.672, 3.142, 21.739], [17.984, 3.316, 21.739], [13.286, 2.269, 21.739], [12.755, 5.062, 21.739], [12.223, 7.854, 21.739], [15.369, 4.189, 21.739], [14.837, 6.982, 21.739], [14.306, 9.775, 21.739], [17.452, 6.109, 21.739], [16.92, 8.902, 21.739], [8.589, 1.222, 21.739], [19.535, 8.029, 21.739], [11.204, 0.349, 21.739], [13.818, -0.524, 21.739]]}, "structure_relaxed_by_DFT": {"cell_angstrom": [[7.844, -2.618, 0.0], [7.8, 10.473, 0.0], [0.0, 0.0, 27.239]], "elements": ["N", "N", "N", "N", "N", "N", "Ta", "Ta", "Ta", "Ta", "Ta", "Ta", "N", "N", "N", "N", "N", "N", "Ta", "Ta", "Ta", "Ta", "Ta", "Ta", "N", "N", "N", "N", "N", "N", "Ta", "Ta", "Ta", "Ta", "Ta", "Ta", "N", "N", "N", "N", "N", "N", "Ta", "Ta", "Ta", "Ta", "Ta", "Ta", "N", "N", "N", "N", "N", "N", "Ta", "Ta", "Ta", "Ta", "Ta", "Ta", "N", "N", "N", "N", "N", "N", "Ta", "Ta", "Ta", "Ta", "Ta", "Ta", "N", "N", "N", "N", "N", "N", "Ta", "Ta", "Ta", "Ta", "Ta", "Ta", "Rh", "Rh", "Rh", "Rh", "Rh", "Rh", "Rh", "Rh", "Rh", "Rh", "Rh", "Rh", "Rh", "Rh", "Rh", "Rh", "Rh", "Rh", "Rh", "Rh", "Rh", "Rh", "Rh", "Rh", "Rh", "Rh", "Rh", "Rh", "Rh", "Rh", "Rh", "Rh", "Rh", "Rh", "Rh", "Rh", "Rh", "Rh", "Rh", "Rh", "Rh", "Rh", "Rh", "Rh", "Rh", "Rh", "Rh", "Rh", "Rh", "Rh", "Rh", "Rh", "Rh", "Rh", "Rh", "Rh", "Rh", "Rh", "Rh", "Rh"], "positions_angstrom": [[6.919, -1.342, 13.437], [4.322, 3.828, 13.582], [10.863, 3.782, 13.445], [8.167, 9.035, 13.575], [5.701, 1.256, 13.426], [9.594, 6.37, 13.427], [10.282, 1.86, 13.015], [7.702, 7.138, 12.98], [14.151, 7.179, 12.929], [3.793, 1.87, 12.978], [8.987, 4.483, 13.012], [4.997, -0.721, 13.051], [1.964, 0.99, 12.343], [7.185, 3.611, 12.309], [5.886, 6.238, 12.318], [11.062, 8.835, 12.304], [8.492, 0.982, 12.351], [12.392, 6.222, 12.308], [7.917, -0.959, 11.713], [5.301, 4.298, 11.749], [11.823, 4.292, 11.716], [9.167, 9.534, 11.729], [6.612, 1.684, 11.693], [10.49, 6.92, 11.689], [3.281, 3.272, 11.241], [8.472, 5.911, 11.199], [7.159, 8.533, 11.209], [4.581, 0.655, 11.213], [9.79, 3.277, 11.205], [5.897, -1.983, 11.188], [9.208, 1.339, 10.381], [6.57, 6.58, 10.37], [13.095, 6.576, 10.356], [2.671, 1.337, 10.378], [7.887, 3.964, 10.368], [3.984, -1.274, 10.372], [0.713, 0.349, 10.002], [5.922, 2.983, 9.997], [4.612, 5.59, 10.01], [9.82, 8.221, 9.994], [7.246, 0.354, 10.002], [11.137, 5.591, 9.996], [3.988, 3.642, 9.161], [9.203, 6.26, 9.161], [7.888, 8.878, 9.161], [5.303, 1.024, 9.161], [10.518, 3.642, 9.161], [6.618, -1.595, 9.161], [2.048, 2.667, 8.696], [7.262, 5.286, 8.696], [5.947, 7.904, 8.696], [3.362, 0.049, 8.696], [8.577, 2.667, 8.696], [12.477, 7.904, 8.696], [7.942, 0.71, 7.897], [5.313, 5.946, 7.897], [11.842, 5.946, 7.897], [1.413, 0.71, 7.897], [6.628, 3.328, 7.897], [10.527, 8.564, 7.897], [4.684, 2.351, 7.48], [9.898, 4.969, 7.48], [8.583, 7.588, 7.48], [5.998, -0.267, 7.48], [11.213, 2.351, 7.48], [15.113, 7.588, 7.48], [2.724, 3.007, 6.587], [7.938, 5.625, 6.587], [6.623, 8.243, 6.587], [4.038, 0.388, 6.587], [9.253, 3.007, 6.587], [13.153, 8.243, 6.587], [8.599, -0.6, 6.297], [5.97, 4.637, 6.297], [12.499, 4.637, 6.297], [2.07, -0.6, 6.297], [7.284, 2.019, 6.297], [11.184, 7.255, 6.297], [6.636, 0.052, 5.5], [4.007, 5.289, 5.5], [10.536, 5.289, 5.5], [0.107, 0.052, 5.5], [5.322, 2.67, 5.5], [9.221, 7.907, 5.5], [15.753, 1.294, 15.252], [10.688, 3.28, 15.324], [17.894, 3.411, 15.288], [13.227, 2.078, 15.177], [12.713, 5.116, 15.213], [12.279, 7.869, 15.116], [15.114, 3.974, 15.336], [14.866, 6.837, 15.334], [14.37, 9.638, 15.304], [17.432, 6.19, 15.208], [16.97, 8.924, 15.26], [8.595, 1.246, 15.164], [19.435, 7.943, 15.247], [11.141, 0.295, 15.263], [13.801, -0.726, 15.261], [15.356, -0.255, 17.394], [10.084, 1.583, 17.395], [9.529, 4.347, 17.401], [12.768, 0.621, 17.399], [12.236, 3.455, 17.391], [11.642, 6.254, 17.375], [14.768, 2.478, 17.431], [14.212, 5.379, 17.421], [13.725, 8.137, 17.387], [16.88, 4.549, 17.403], [16.426, 7.358, 17.422], [15.88, 10.123, 17.4], [18.96, 6.376, 17.384], [18.45, 9.289, 17.411], [21.055, 8.294, 17.404], [6.994, 0.862, 19.482], [9.608, -0.011, 19.482], [9.076, 2.782, 19.482], [12.223, -0.884, 19.482], [11.691, 1.909, 19.482], [11.159, 4.702, 19.482], [14.306, 1.036, 19.482], [13.774, 3.829, 19.482], [13.242, 6.622, 19.482], [16.388, 2.956, 19.482], [15.857, 5.749, 19.482], [15.325, 8.542, 19.482], [18.471, 4.876, 19.482], [17.94, 7.669, 19.482], [20.554, 6.797, 19.482], [15.872, 1.386, 21.669], [10.642, 3.131, 21.669], [17.954, 3.306, 21.669], [13.257, 2.258, 21.669], [12.725, 5.051, 21.669], [12.193, 7.844, 21.669], [15.34, 4.178, 21.669], [14.808, 6.971, 21.669], [14.276, 9.764, 21.669], [17.423, 6.098, 21.669], [16.891, 8.891, 21.669], [8.56, 1.211, 21.669], [19.506, 8.018, 21.669], [11.174, 0.338, 21.669], [13.789, -0.535, 21.669]]}, "notes_on_the_results": {"warnings": ["By PET-MAD's energies of known phases, these two would react, by 0.14 eV an atom. This is their contact before any new phase has grown."]}, "run_times": ["search of a film's placings with PET-MAD (144 atoms): 100 s on 16 vCPUs (AMD EPYC).", "r²SCAN+rVV10 relaxation of a slab, 5 runs (60 to 144 atoms): 69 to 814 s each on 16 vCPUs (Intel Xeon)."]}